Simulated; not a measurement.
{"material": "A free film of polar orthorhombic (Pca2₁) Hf0.5Zr0.5O2 with (111) faces, 8 layers of cations thick, at its crystal's own lattice, with 4 × (H2O taken up) on each face of the cell, with 1 × (H⁺ taken off on the polarisation's positive face and H⁺ added on its negative one) in the cell", "series": ["A free film of polar orthorhombic (Pca2₁) Hf0.5Zr0.5O2 with (111) faces, at its crystal's own lattice, with 4 × (H2O taken up) on each face of the cell, with 1 × (H⁺ taken off on the polarisation's positive face and H⁺ added on its negative one) in the cell. What changes is the thickness.", "A free film of a compound in the phase polar orthorhombic (Pca2₁) with (111) faces, 8 layers of cations thick, at its crystal's own lattice, with 4 × (H2O taken up) on each face of the cell, with 1 × (H⁺ taken off on the polarisation's positive face and H⁺ added on its negative one) in the cell. What changes is the compound.", "A free film of polar orthorhombic (Pca2₁) Hf0.5Zr0.5O2 with (111) faces, 8 layers of cations thick, at its crystal's own lattice, with 4 × (H2O taken up) on each face of the cell. What changes is what cancels the polarisation's bound charge."], "method": "Plane-wave PAW DFT in VASP 6.6.1, with static nuclei and a 600 eV cutoff, on a neutral periodic film of Zr16Hf16O72H16 with 14 Å of vacuum and a dipole correction. It was cut from the crystal's r²SCAN+rVV10 structure (indexed on a cell of 5.248, 5.039 and 5.061 Å at 90.0°, 90.2° and 90.0°), with a face of 7.142 × 7.275 Å at 60.9°. Hf and Zr fill alternate planes, which cross the film. Energies are on a 1×2 k-mesh that is shifted off Γ. Levels are on a 2×2 one with Γ, which can miss a band's edge, and so are HSE06's energies, as differences from r²SCAN+rVV10's. One-shot HSE06 is HSE06's energy and levels on r²SCAN+rVV10's orbitals, without self-consistency. There is no vibrational energy, substrate or electrode. The learned potential PET-MAD, with an electrostatic term of ours, relaxed 1506 arrangements of a face on 1 cut of the crystal, with the inside held, and then 48 whole films. It also relaxed 5 starts made from the forms that like films take at another thickness or strain, in a smaller cell or in a like compound, or from its own with Hf and Zr exchanged. With steps from PET-MAD, r²SCAN+rVV10 relaxed 3 structures, and this is the lowest that keeps the phase. The others ended +0.03 and +0.09 eV from it. No larger cell was searched, and no other phase unless this film or a like one fell into it. Every atom was free, with no symmetry. The other functionals' values are single points on that structure and on its crystal's. By our own marks, a film keeps its phase if at most a twentieth of its middle layers' bonds break, as few are new, and as vectors they lie within 0.35 Å of the crystal's on average. A bond that moves by over 1.2 Å counts as broken.", "known_errors": ["We have no measured energy for this sort of ending.", "The crystals' ionisation energies in HSE06, one-shot or self-consistent, against 9 from photoemission on oxides and GaN: 7% off on average (our mark is 10%), and 3 are too large in size; the changes between them are 71% off (mark 50%), and 24 of 27 go the right way. This missed our marks.", "A search with twice the effort, from another seed, found a lower form, by over 0.02 J/m², in 3 of 34 films with an ending or moved ions that keep their phase. The largest gain was 0.09 J/m², or 8% of their mean surface energy.", "The records give the forms so found, but a film with no such start may have missed as much.", "With hydrogen on the faces, the levels depend on which of several nearly tied arrangements is lowest. In 33 of our first 94 watered films with several forms, those within 0.1 eV of each other differed by over 0.5 eV in the vacuum's step, and by up to 1.9 eV, or 30% of an ionisation energy.", "In PBEsol, Quantum ESPRESSO's energies for each area differ from VASP's by 1.1% on average, in 82 of our bare films.", "On average over the 306 of our bare Hf0.5Zr0.5O2 films that had both, one-shot HSE06 differs from self-consistent HSE06 by 0.2% in the energy for each area, +0.05 eV (+0.6%) in the ionisation energy and +0.13 eV (+2.4%) in the gap."], "doubts": ["Some of these results are doubtful; see the notes after them."], "thickness_at_the_crystal's_density_nm": 2.36, "r²SCAN+rVV10_phase": "Of the 137 bonds that its middle has as cut, it has broken 0, and it has made 0 new. As vectors they lie 0.03 Å from the crystal's. The coordination there is 6.8. So it keeps its phase.", "energies": {"about": "The film's energy over that of its crystal and the gases, for the area of its two faces, so it's their mean. The cell takes up 8 H2O, as free molecules at 0 K.", "surface_energy_J_per_m2": {"r²SCAN+rVV10": -0.305, "r²SCAN": -0.328, "PBEsol": -0.397, "LDA": -0.737, "one-shot HSE06": -0.167}, "the_compound's_usual_phase": "monoclinic (P2₁/c)", "the_film's_energy_over_that_phase's_crystal_and_the_gases_meV_per_cation": {"r²SCAN+rVV10": -15.3, "r²SCAN": -3.4, "PBEsol": -15.1, "LDA": -87.1, "one-shot HSE06": 36.5}, "its_own_crystal's_part_of_that_meV_per_cation": {"r²SCAN+rVV10": 38.7, "r²SCAN": 54.6, "PBEsol": 55.2, "LDA": 43.3, "one-shot HSE06": 66.1}, "coverage": "8.81 × (H2O taken up) per nm²", "energy_of_the_change_from_the_bare_film_eV": {"for": "the whole cell", "r²SCAN+rVV10": -11.68, "r²SCAN": -10.353, "PBEsol": -10.403, "LDA": -13.715, "one-shot HSE06": -8.732, "methods_agree_on_the_sign": "yes"}}, "r²SCAN+rVV10_stress": {"about": "The film's stress beyond its crystal's, as the mean of its two faces. It's positive where a face would shrink, and x is along the cell's first axis.", "surface_stress_N_per_m": {"xx": 1.33, "yy": 0.82, "xy": -0.07}}, "r²SCAN+rVV10_polarisation": {"the_crystal's_bound_charge_by_formal_charges": "0.87 e on each face of the cell (31 μC/cm²), positive on the bottom", "opposite_charge_of_the_moved_ions_e": 1, "cations'_mean_shift_against_the_anions_along_x_y_and_the_normal_A": {"in_the_crystal": [0.204, -0.127, -0.16], "in_the_film's_middle": [0.206, -0.13, -0.178]}, "about_that_shift": "The film's is the crystal's, plus the mean change in each middle cation's offset from the centre of the 8 anions that are its nearest in the unstrained crystal.", "that_shift_in_the_middle_along_the_crystal's_as_percent_of_it": 104}, "levels_eV": {"the_top's_vacuum_over_the_bottom's": {"r²SCAN+rVV10": -1.26, "r²SCAN": -1.26, "PBEsol": -1.19, "LDA": -1.18}, "about_the_edges": "Against the vacuum beside each face. The film's own edges are its last filled and first empty levels, wherever in the film they lie. The crystal's edges are those of the bulk, placed by the mean potential at the middle layers' cations, so they leave out surface states and confinement.", "the_film's_own_edges": {"r²SCAN+rVV10": {"top": {"ionisation_energy": 5.05, "electron_affinity": 0.68}, "bottom": {"ionisation_energy": 6.31, "electron_affinity": 1.94}, "gap": 4.37}, "one-shot HSE06": {"top": {"ionisation_energy": 5.81, "electron_affinity": 0.44}, "bottom": {"ionisation_energy": 7.07, "electron_affinity": 1.7}, "gap": 5.36}}, "the_crystal's_edges": {"r²SCAN+rVV10": {"top": {"ionisation_energy": 5.11, "electron_affinity": 0.56}, "bottom": {"ionisation_energy": 6.37, "electron_affinity": 1.82}, "gap": 4.55}, "one-shot HSE06": {"top": {"ionisation_energy": 5.86, "electron_affinity": 0.08}, "bottom": {"ionisation_energy": 7.12, "electron_affinity": 1.34}, "gap": 5.78}}, "change_in_the_crystal's_ionisation_energy_from_the_bare_film_as_the_faces'_mean": {"r²SCAN+rVV10": -1.57, "one-shot HSE06": -1.56, "methods_agree_on_the_sign": "yes"}}, "r²SCAN+rVV10_structure": {"about": "Coordinations are Hoppe's effective ones, with their weighted bond lengths. An anion's charge is Bader's, with its hydrogens'. A face's anions are those down to 1.2 Å under its outer layer of cations.", "space_group_within_0.05_A": "P1", "its_cut_leaves_two_like_faces": false, "the_crystal": {"coordination": 6.8, "bond_A": 2.139, "bader_charge_e": 2.67, "anions": ["4 O on 3 cations at 2.11 Å, -1.33 e", "4 O on 4 cations at 2.18 Å, -1.35 e"]}, "layers_of_cations_from_the_top": {"coordination": [6.7, 6.7, 6.8, 6.8, 6.8, 6.8, 6.8, 6.9], "bond_A": [2.141, 2.139, 2.14, 2.14, 2.14, 2.14, 2.142, 2.161], "bader_charge_e": [2.67, 2.67, 2.67, 2.67, 2.67, 2.67, 2.68, 2.67]}, "spacings_between_them_A": [2.94, 2.948, 2.951, 2.948, 2.946, 2.94, 2.932], "their_changes_from_the_crystal's_percent": [-0.3, 0.0, 0.1, 0.0, -0.1, -0.3, -0.6], "each_face's_anions_and_any_foreign_ones_inside": {"top": ["4 O on 3 cations at 2.12 Å, -1.32 e", "2 O on 4 cations at 2.17 Å, -1.34 e", "1 OH on 1 cation at 2.19 Å, -0.69 e", "2 OH on 2 cations at 2.21 Å, -0.70 e", "1 OH2 on 0 cations, -0.02 e", "2 OH2 on 1 cation at 2.32 Å, +0.01 e"], "bottom": ["4 O on 3 cations at 2.13 Å, -1.31 e", "2 O on 4 cations at 2.19 Å, -1.34 e", "1 OH on 1 cation at 2.10 Å, -0.70 e", "3 OH on 2 cations at 2.27 Å, -0.70 e", "1 OH on 3 cations at 2.27 Å, -0.68 e", "1 OH2 on 1 cation at 2.35 Å, +0.01 e"]}, "cell_A": [[7.142, 0.0, 0.0], [3.541, 6.355, 0.0], [0.0, 0.0, 41.9]], "fractional_positions": {"H": "0.7314 0.3680 0.8331; 0.6335 0.3855 0.7977; 0.9583 0.1043 0.7961; 0.8485 0.5002 0.7899; 0.1912 0.9974 0.7833; 0.3256 0.5450 0.7825; 0.8350 0.7111 0.7737; 0.3362 0.2799 0.7678; 0.6840 0.0702 0.7658; 0.9562 0.1307 0.1940; 0.7613 0.9277 0.1881; 0.3783 0.8398 0.1869; 0.8369 0.4392 0.1857; 0.5922 0.4105 0.1824; 0.0244 0.6081 0.1777; 0.2397 0.5998 0.1669", "O": "0.7716 0.3466 0.8110; 0.0688 0.9745 0.7858; 0.4611 0.4302 0.7755; 0.9155 0.5566 0.7752; 0.2785 0.2029 0.7558; 0.7445 0.9443 0.7527; 0.3442 0.8136 0.7411; 0.8249 0.2757 0.7385; 0.1494 0.6119 0.7293; 0.7012 0.6445 0.7132; 0.1582 0.1274 0.7038; 0.5235 0.2269 0.7031; 0.9411 0.9109 0.6855; 0.4225 0.6091 0.6777; 0.0115 0.4930 0.6746; 0.4959 0.9464 0.6700; 0.8229 0.2923 0.6587; 0.3548 0.3160 0.6418; 0.8179 0.8137 0.6347; 0.1932 0.9065 0.6322; 0.6070 0.5920 0.6137; 0.0747 0.2974 0.6070; 0.6715 0.1793 0.6047; 0.1589 0.6294 0.6013; 0.4805 0.9769 0.5891; 0.0148 0.9967 0.5716; 0.4754 0.4947 0.5638; 0.8541 0.5918 0.5616; 0.2643 0.2739 0.5436; 0.7331 0.9820 0.5372; 0.3317 0.8615 0.5344; 0.8179 0.3132 0.5305; 0.1410 0.6596 0.5184; 0.6746 0.6805 0.5011; 0.1353 0.1766 0.4935; 0.5127 0.2747 0.4912; 0.9228 0.9564 0.4733; 0.3922 0.6656 0.4667; 0.9916 0.5440 0.4639; 0.4775 0.9960 0.4601; 0.7998 0.3426 0.4483; 0.3343 0.3636 0.4307; 0.7951 0.8592 0.4230; 0.1703 0.9586 0.4208; 0.5806 0.6389 0.4031; 0.0503 0.3505 0.3966; 0.6517 0.2263 0.3936; 0.1365 0.6795 0.3896; 0.4596 0.0256 0.3782; 0.9935 0.0479 0.3602; 0.4552 0.5409 0.3526; 0.8241 0.6444 0.3506; 0.2362 0.3206 0.3334; 0.7087 0.0356 0.3260; 0.3125 0.9097 0.3234; 0.7967 0.3624 0.3192; 0.1160 0.7116 0.3101; 0.6540 0.7360 0.2894; 0.1143 0.2274 0.2823; 0.4699 0.3317 0.2811; 0.8950 0.0016 0.2620; 0.3459 0.7441 0.2590; 0.9789 0.6020 0.2542; 0.4529 0.0465 0.2474; 0.7495 0.4109 0.2460; 0.3097 0.4196 0.2203; 0.7749 0.9066 0.2109; 0.0872 0.0617 0.2074; 0.4496 0.7130 0.1995; 0.9076 0.5047 0.1970; 0.6864 0.2634 0.1871; 0.0959 0.6971 0.1737", "Hf": "0.0257 0.9477 0.7298; 0.0137 0.4233 0.7257; 0.6893 0.6243 0.6585; 0.6731 0.1169 0.6567; 0.3483 0.3093 0.5884; 0.3345 0.7967 0.5858; 0.0071 0.9911 0.5181; 0.9949 0.4796 0.5154; 0.6669 0.6743 0.4477; 0.6545 0.1621 0.4451; 0.3262 0.3571 0.3775; 0.3138 0.8455 0.3746; 0.9859 0.0380 0.3066; 0.9735 0.5323 0.3053; 0.6489 0.7174 0.2371; 0.6278 0.2176 0.2349", "Zr": "0.5044 0.4920 0.7258; 0.4873 0.9719 0.7204; 0.1651 0.1691 0.6533; 0.1557 0.6577 0.6526; 0.8245 0.8515 0.5842; 0.8136 0.3407 0.5812; 0.4841 0.5351 0.5133; 0.4739 0.0239 0.5111; 0.1437 0.2176 0.4431; 0.1330 0.7069 0.4407; 0.8039 0.9019 0.3727; 0.7928 0.3888 0.3703; 0.4661 0.5830 0.3026; 0.4516 0.0722 0.3001; 0.1196 0.2925 0.2346; 0.1318 0.7550 0.2281"}}, "notes_on_the_results": {"doubts": ["Some of its molecules are on no cation, and can turn at little cost, so its levels and the vacuum's step are those of just one of many nearly tied arrangements."]}, "run_times": ["a crystal's r²SCAN+rVV10 relaxation in VASP, with steps from PET-MAD, 2 runs (12 atoms): 255 to 281 s each on 16 vCPUs (AMD EPYC, Intel Xeon).", "a search of the faces with the learned potential PET-MAD, 5 runs (96 to 120 atoms): 267 to 2,063 s each on 16 vCPUs (AMD EPYC, Intel Xeon).", "a film's r²SCAN+rVV10 relaxation in VASP, with steps from PET-MAD, 12 runs (96 to 120 atoms): 574 to 3,598 s each on 32 vCPUs (AMD EPYC, Intel Xeon).", "relaxations with the learned potential PET-MAD, 3 runs (96 to 120 atoms): 51 to 97 s each on 8 vCPUs (AMD EPYC, Intel Xeon).", "a film's single points in VASP, in r²SCAN+rVV10, r²SCAN, PBEsol and the LDA, with Bader's charges by critic2, 2 runs (96 to 120 atoms): 2,905 to 3,441 s each on 32 vCPUs (AMD EPYC).", "a film's one-shot HSE06 single point in VASP, after one in r²SCAN+rVV10, 2 runs (96 to 120 atoms): 3,198 to 5,059 s each on 32 vCPUs (AMD EPYC, Intel Xeon).", "a crystal's single points in VASP, in r²SCAN+rVV10, r²SCAN, PBEsol and the LDA, with Bader's charges by critic2 (12 atoms): 248 s on 8 vCPUs (AMD EPYC).", "a crystal's one-shot HSE06 single point in VASP, after one in r²SCAN+rVV10, 3 runs (12 atoms): 174 to 248 s each on 8 vCPUs (AMD EPYC).", "a crystal's single points in VASP, in r²SCAN+rVV10, r²SCAN, PBEsol and the LDA, with Bader's charges by critic2, 2 runs (12 atoms): 169 to 322 s each on 16 vCPUs (AMD EPYC).", "a molecule's r²SCAN+rVV10 relaxation in VASP, and its single points in the other functionals (3 atoms): 457 s on 16 vCPUs (AMD EPYC)."]}